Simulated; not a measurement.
{"formula": "CaZrCu2", "space_group": "P4/mmm", "property": "magnetic ground state among collinear orders", "method": {"name": "r²SCAN", "program": "dft", "known_error": "On metals with no moment on V to Ni or in an f shell in our tests, it told rightly whether a magnet has a net moment or is an antiferromagnet in 4 of 7, gave moments to 7 of 18 that have no magnetic order, and made weak magnets' moments several times too large. Its competing phases and elements may have used any of our builds. Put on one zero, their energies agreed within 0.13 meV per atom in nine of ten, but about one magnetic run in fifty ended in another state."}, "notes": ["The moments are spins alone, and a site's is that within a sphere whose radius is about 0.4 of its atom's shortest bond."], "caution": "Some of these results are doubtful; see the notes after them.", "values": {"magnetic_order": "antiferromagnetic", "kind_of_order_is_decided_in_this_method": false, "net_moment_μB_per_formula_unit": 0.0, "site_moments_μB": {"Zr": [0.18, -0.18], "Cu": [0.05, -0.05]}, "list_of_orders": [{"order": "the ground state's order (spins opposed in all of the Zr–Zr pairs at 6.92 Å)", "energy_meV_per_magnetic_atom": -2.1}, {"order": "parallel spins", "energy_meV_per_magnetic_atom": 0}, {"order": "no moments", "energy_meV_per_magnetic_atom": 13.5}]}, "structure": {"cell": {"a": 3.363, "c": 6.919}, "sites": [["Ca", "1a", 0, 0, 0], ["Zr", "1b", 0, 0, 0.5], ["Cu", "2h", 0.5, 0.5, 0.2993]], "relaxed_in": "r²SCAN", "starting_structure": "a calculated one from the Alexandria database"}, "ground_state": {"method": "r²SCAN", "program": "dft", "energy_above_hull_meV_per_atom": 77}, "notes_on_the_results": {"notes": ["By their coarse meshes of k-points, the list's energies can be several meV off.", "The magnetic order is undecided, since the lowest states are too close to rank with confidence. One of them has a net moment of 0.4 μB per formula unit, and the values are for another. Spins are parallel out to 6.73 Å, and opposed in all of the Zr–Zr pairs at 6.92 Å and in none at 7.52 Å. The spins form alternating (001) layers, 6.9 Å apart. DFT often gives a metal weak moments that the real one lacks, so this one's may not be real.", "This is the lowest state found from seven collinear starts. The list's distances and energies, per Zr, are from rougher runs with fewer k-points, on the structure relaxed from parallel spins. With the full k-points, and relaxed only where that promised a gain, this state lies 0.9 meV per Zr below parallel spins. Relaxing this order promised next to no gain, so its structure is the one to which the parallel start relaxed."]}}